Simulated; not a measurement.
{"formula": "Zr6ZnIn5", "space_group": "Cmmm", "property": "electric field gradients and quadrupole couplings", "method": {"name": "r²SCAN", "program": "dft", "known_error": "In our tests on 74 crystals, 83 quadrupole couplings of various elements lay typically 10% from the measured ones, and within 25% four times in five, though small ones can be far off."}, "notes": ["The gradients are for atoms at rest. Vzz is the tensor's principal value of largest size. A coupling is the size of eQVzz/h, for the isotope's tabulated quadrupole moment Q (Stone, IAEA, INDC(NDS)-0833, 2021). A site's number counts its element's sites in the structure's order.", "Spin–orbit coupling is left out, which can move the gradients at and beside In. In our tests it moved some heavy elements' by next to nothing, and Bi's in Bi₂Se₃ by over half."], "caution": "Some of these results are doubtful; see the notes after them.", "structure": {"cell": {"a": 4.41, "b": 13.254, "c": 8.771}, "sites": [["Zr", "4k", 0, 0, 0.242], ["Zr", "8n", 0, 0.3347, 0.2441], ["Zn", "2b", 0.5, 0, 0], ["In", "2c", 0.5, 0, 0.5], ["In", "4i", 0, 0.163, 0], ["In", "4j", 0, 0.1666, 0.5]], "relaxed_in": "r²SCAN", "starting_structure": "a calculated one from the Alexandria database"}, "values": {"sites": {"Zr1": {"Vzz_1e21_V_per_m2": 4.78, "asymmetry": 0.03, "isotope": "91Zr", "quadrupole_coupling_size_MHz": 20.3, "highest_NQR_line_MHz": 6.1}, "Zr2": {"Vzz_1e21_V_per_m2": 4.81, "asymmetry": 0.0, "isotope": "91Zr", "quadrupole_coupling_size_MHz": 20.5, "highest_NQR_line_MHz": 6.14}, "Zn": {"Vzz_1e21_V_per_m2": -5.56, "asymmetry": 0.02, "isotope": "67Zn", "quadrupole_coupling_size_MHz": 16.4, "highest_NQR_line_MHz": 4.92}, "In1": {"Vzz_1e21_V_per_m2": -15.3, "asymmetry": 0.09, "Vzz_axis": "along c", "isotope": "115In", "quadrupole_coupling_size_MHz": 286, "highest_NQR_line_MHz": 47.6}, "In2": {"Vzz_1e21_V_per_m2": -14.0, "asymmetry": 0.03, "Vzz_axis": "along c", "isotope": "115In", "quadrupole_coupling_size_MHz": 261, "highest_NQR_line_MHz": 43.5}, "In3": {"Vzz_1e21_V_per_m2": -14.6, "asymmetry": 0.05, "Vzz_axis": "along c", "isotope": "115In", "quadrupole_coupling_size_MHz": 272, "highest_NQR_line_MHz": 45.4}}}, "ground_state": {"method": "r²SCAN", "program": "dft", "energy_above_hull_meV_per_atom": 18, "magnetic_order": "none"}, "notes_on_the_results": {"notes": ["By Löwdin's projections, In1's p orbital along the axis of Vzz holds 0.99 electrons, and the two across it 0.72 each on average; In2's p orbital along the axis of Vzz holds 0.96 electrons, and the two across it 0.83 each on average; In3's p orbital along the axis of Vzz holds 0.96 electrons, and the two across it 0.73 each on average. These counts move charge from anions to cations, so they compare only between sites with like neighbours, and to about 0.03 electron. In our tests such counts followed large changes of a gradient, but not always those of about 10%.", "At Zr1, Zr2 and Zn, a coarser mesh of k-points may change the gradient by up to a quarter, or by 0.04 × 10²¹ V/m² where it is small."]}, "run_times": {"this_property": ["r²SCAN single point with electric field gradients, 2 runs (12 atoms): 13 s (400 k-points) and 17 s (750 k-points) on 16 vCPUs (AMD EPYC).", "r²SCAN single point (12 atoms, 400 k-points): 15 s on 16 vCPUs (AMD EPYC).", "Together these used 12 vCPU-minutes."]}}